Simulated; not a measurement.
{"formula": "Rb3CeSb2Te6", "space_group": "C2/m", "property": "relaxed structure and formation energy", "method": {"name": "r²SCAN+rVV10", "program": "dft", "known_error": "On compounds with a large volume per atom in our tests, it missed measured formation enthalpies by 0.06 eV per atom and volumes by 1.7% on average. Its competing phases and elements may have used any of our builds. Put on one zero, their energies agreed within 0.13 meV per atom in nine of ten, but about one magnetic run in fifty ended in another state."}, "notes": ["A learned potential took the relaxation's first steps, and DFT finished it. No distortion of lower symmetry was looked for, except any that an order of spins or orbitals brings, so the crystal may be unstable against one.", "The values with spin–orbit coupling rest on a further run, with no atom moved and the spins started along c. All the others leave it out.", "The hull is built from a list of measured and predicted phases of these elements, in the same method. Most of those were relaxed by a learned potential and then loosely by DFT, which in a few left the potential's cell as it was.", "A label such as Rb1 counts that element's sites, in the structure's order.", "The formation energy is relative to bcc Rb, fcc Ce, rhombohedral Sb and trigonal Te.", "Our list of phases has no other structure of this formula, so none was compared.", "r²SCAN leaves the 4f electron of trivalent Ce at the Fermi level, which can make an insulator a metal. A partly filled 4f shell has several states in r²SCAN, and a calculation can end in one that is up to 0.1 eV per atom above the lowest.", "r²SCAN+rVV10 can choose the wrong magnetic order, or give one to a crystal that really has none.", "The moment on Ce is the spin alone, without the orbital moment, which opposes the spin and is usually larger."], "caution": "Some of these results are doubtful; see the notes after them.", "structure": {"cell": {"a": 7.894, "b": 13.675, "c": 8.838, "beta": 107.36}, "sites": [["Rb", "2a", 0, 0, 0], ["Rb", "4g", 0, 0.3362, 0], ["Ce", "2d", 0, 0.5, 0.5], ["Sb", "4h", 0, 0.1671, 0.5], ["Te", "4i", 0.2233, 0, 0.7011], ["Te", "8j", 0.2396, 0.3281, 0.7024]], "relaxed_in": "r²SCAN+rVV10", "before_relaxation": {"source": "a calculated one from the Alexandria database", "space_group": "C2/m", "cell": {"a": 7.998, "b": 13.854, "c": 8.939, "beta": 107.38}, "sites": [["Rb", "2a", 0, 0, 0], ["Rb", "4g", 0, 0.3344, 0], ["Ce", "2d", 0, 0.5, 0.5], ["Sb", "4h", 0, 0.1668, 0.5], ["Te", "4i", 0.2242, 0, 0.6981], ["Te", "8j", 0.2372, 0.329, 0.6984]]}}, "values": {"formation_energy_eV_per_atom": -0.951, "energy_above_hull_meV_per_atom": 8, "cohesive_energy_eV_per_atom": 3.24, "band_gap_eV": 1.0, "gap_is_direct": true, "least_direct_gap_eV": 1.0, "density_g_per_cm3": 5.13, "volume_Å3_per_atom": 37.94, "magnetic_order": "ferromagnetic", "kind_of_order_is_decided_in_this_method": false, "net_moment_μB_per_formula_unit": 1.0, "formation_energy_with_spin_orbit_eV_per_atom": -0.942, "band_gap_with_spin_orbit_eV": 0.91, "dimensions_of_bonding": 3, "is_polar": false, "nearest_neighbours_Å": {"Sb–Te": 3.1, "Ce–Te": 3.2, "Rb–Te": 3.59}, "neighbours": {"Rb1": "6 Te (2 at 3.59 and 4 at 3.67 Å) [RbTe₆ octahedron, angles 76 to 104°]", "Rb2": "6 Te (2 at 3.60, 2 at 3.65 and 2 at 3.67 Å) [RbTe₆ octahedron, angles 76 to 104°]", "Ce": "6 Te (2 at 3.20 and 4 at 3.21 Å) [CeTe₆ octahedron, angles 86 to 94°]", "Sb": "6 Te at 3.10 Å [SbTe₆ octahedron, angles 85 to 93°]", "Te1": "2 Sb at 3.10 Å, 1 Ce at 3.20 Å and 3 Rb (1 at 3.59 and 2 at 3.65 Å)", "Te2": "2 Sb at 3.10 Å, 1 Ce at 3.21 Å and 3 Rb (1 at 3.60 and 2 at 3.67 Å)"}, "lowest_mixture_of_other_formulas": [{"formula": "RbSbTe2", "space_group": "R-3m", "share_of_atoms": 0.667, "formation_energy_eV_per_atom": -0.606, "structure_is_by_analogy": true}, {"formula": "RbCeTe2", "space_group": "R-3m", "share_of_atoms": 0.333, "formation_energy_eV_per_atom": -1.664, "structure_is_from": "the Materials Project"}], "energy_above_that_mixture_meV_per_atom": 8}, "notes_on_the_results": {"notes": ["A run with spin–orbit coupling can settle in several states, so it was started both afresh and from the saved density of a run without the coupling. The start from the density gives the values with the coupling, since it ended 50 meV per Ce atom below the fresh start, which had a gap of 0.85 eV. These starts can't rule out a still lower state. Each run that read the density was on the DFT code, and its time includes a repeat of the run that saved it.", "Through its 6 Te, Ce shares edges with 6 Sb. Through its 6 Te, Sb shares edges with 3 Ce and 3 Sb. That count leaves out Rb.", "The magnetic order is undecided, since the lowest states are too close to rank with confidence.", "The magnetic order is in doubt, since the runs that ranked the orders may have filled the orbitals differently.", "The band gap is direct, at the zone-boundary point k = (0, 0, 0.5). Both edges of the gap belong to the majority spin. The valence bands are as high at the zone-boundary point k = (0, 1, 0), to within 0.01 eV. Here k is in the reciprocal axes of the conventional cell.", "Beside the open 4f shell of trivalent Ce, the gap in r²SCAN+rVV10 usually opens at the 4f levels, and one of this size was typically a third of HSE06's in our tests."]}, "run_times": {"relaxation_and_ground_state": ["The learned potential PET-MAD, first guess at the structure, which DFT may not use (12 atoms): 13 s on 4 vCPUs (AMD EPYC).", "r²SCAN+rVV10 single point, 3 runs (12 atoms, spin-polarised): from 92 s to 8.8 min (both of those: 30 k-points, light settings) on 4 vCPUs (Intel Xeon), summing to 13 min.", "r²SCAN+rVV10 single point, 7 runs (spin-polarised): from 48 s (12 atoms, 36 k-points, light settings) to 9.2 min (24 atoms, 20 k-points, light settings) on 16 vCPUs, summing to 26 min.", "r²SCAN+rVV10 single point (24 atoms, 48 k-points, spin-polarised): 14 min on 32 vCPUs (Intel Xeon).", "r²SCAN+rVV10 relaxation, 2 runs (12 atoms, spin-polarised): 3.6 min (100 k-points, 2 steps) and 5.2 min (45 k-points, 8 steps) on 16 vCPUs (Intel Xeon).", "r²SCAN+rVV10 relaxation (24 atoms, 48 k-points, spin-polarised, 2 steps): 18 min on 32 vCPUs (Intel Xeon).", "r²SCAN+rVV10 single point (12 atoms, 30 k-points, light settings): 20 s on 4 vCPUs (Intel Xeon).", "r²SCAN+rVV10 single point, 2 runs (24 atoms, 18 k-points, spin-polarised, light settings): 35 to 52 s each on 16 vCPUs (Intel Xeon).", "r²SCAN+rVV10 relaxation (24 atoms, 48 k-points, spin-polarised, 2 steps): 2.5 min on 16 vCPUs (Intel Xeon).", "r²SCAN+rVV10 single point with band energies, 3 runs (12 atoms, spin-polarised): from 3.4 min (100 k-points, bands at 45 k-points) to 5.3 min (30 k-points, bands at 14 k-points) on 16 vCPUs (Intel Xeon), summing to 13 min.", "r²SCAN+rVV10+SOC single point with band energies, 2 runs (12 atoms, 30 k-points): 8.8 min (bands at 14 k-points) and 27 min (with a search for the band edges over many further k-points) on 16 vCPUs (Intel Xeon).", "r²SCAN+rVV10+SOC single point with band energies (12 atoms, 30 k-points, bands at 14 k-points): 19 min on 4 vCPUs (Intel Xeon).", "Together these used 43 vCPU-hours."]}}